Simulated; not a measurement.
{"series": "HfO2 with n Zr on cation sites, in a cell of 32 formula units, with the dopants filling adjacent cation planes in turn, normal to the polar phase's a axis, stress-free", "what_changes": "the number n", "about": "These values are gathered from the members' own records, and the series may have further members that aren't given here. A pair of members is compared in the methods that have both. The methods disagree on it if two put it in opposite orders, each by more than any stated margin, and it's otherwise too close to tell if one is within that margin. Signs are counted likewise. A percentage is null where the mean size is within the margin. Agreement between methods doesn't show that they're right.", "quantities": [{"quantity": "the monoclinic (P2₁/c) phase's energy over the polar phase's, in meV per formula unit", "methods_and_checks": ["DFT, from structures that the learned potential PET-MAD proposed. Each semilocal functional has its own relaxations, and any other method is a single point on those of r²SCAN+rVV10. The nearest checks against measurements follow, for r²SCAN+rVV10. The tetragonal phase's energy over the monoclinic's at 0 K, against the heats of that change in hot HfO2 and ZrO2: 28% too high on 2 values (mark 30%); the change is 98% off. This missed our marks. Whether the dopants with which one lab found a high remanent polarisation (Y, La, Sr, Ba, Nd, Sm and Er) favour polar over monoclinic HfO2, at 6.25%, more than those with a low one (Al, Ga, In, Mg, Co and Ni): 42 of 42 pairs go the right way. This met our marks. The order within either group wasn't tested. Which way HfO2's phases move with more Y, Sr, Ba, Mg or Ce, against experiment: 5 of 6 go the right way. This met our marks. The wrong one is Mg's."], "members": [{"member": "n = 0 (Hf32O64)", "r²SCAN+rVV10": -44.2, "r²SCAN": -61.7, "PBEsol": -60.8, "LDA": -49.6, "HSE06": -69.3, "RPA@r²SCAN": -45.1}, {"member": "n = 8 (Hf24Zr8O64)", "r²SCAN+rVV10": -41.5, "r²SCAN": -58.7, "PBEsol": -58.5, "LDA": -46.8, "HSE06": -67.4}, {"member": "n = 16 (Hf16Zr16O64)", "r²SCAN+rVV10": -39.0, "r²SCAN": -55.8, "PBEsol": -56.6, "LDA": -44.3, "HSE06": -65.7}, {"member": "n = 24 (Zr24Hf8O64)", "r²SCAN+rVV10": -36.5, "r²SCAN": -53.0, "PBEsol": -54.5, "LDA": -41.8, "HSE06": -63.8}], "agreement": {"margin": 2.0, "all methods": {"on_each_member's_sign": {"agree": 4, "disagree": 0}, "on_each_pair's_order": {"agree": 3, "disagree": 0, "too_close_to_tell": 3}}, "r²SCAN against r²SCAN+rVV10": {"on_each_member's_sign": {"agree": 4, "disagree": 0}, "on_each_pair's_order": {"agree": 6, "disagree": 0}, "mean_difference": -17.0, "mean_absolute_difference_as_percent_of_the_mean_size": 42.2, "mean_absolute_difference_in_changes_between_members_as_percent_of_their_mean_size": 13.3}, "PBEsol against r²SCAN+rVV10": {"on_each_member's_sign": {"agree": 4, "disagree": 0}, "on_each_pair's_order": {"agree": 5, "disagree": 0, "too_close_to_tell": 1}, "mean_difference": -17.3, "mean_absolute_difference_as_percent_of_the_mean_size": 42.9, "mean_absolute_difference_in_changes_between_members_as_percent_of_their_mean_size": 18.8}, "LDA against r²SCAN+rVV10": {"on_each_member's_sign": {"agree": 4, "disagree": 0}, "on_each_pair's_order": {"agree": 6, "disagree": 0}, "mean_difference": -5.32, "mean_absolute_difference_as_percent_of_the_mean_size": 13.2, "mean_absolute_difference_in_changes_between_members_as_percent_of_their_mean_size": 1.2}, "HSE06 against r²SCAN+rVV10": {"on_each_member's_sign": {"agree": 4, "disagree": 0}, "on_each_pair's_order": {"agree": 3, "disagree": 0, "too_close_to_tell": 3}, "mean_difference": -26.2, "mean_absolute_difference_as_percent_of_the_mean_size": 65.1, "mean_absolute_difference_in_changes_between_members_as_percent_of_their_mean_size": 28.9}}}, {"quantity": "the tetragonal (P4₂/nmc) phase's energy over the polar phase's, in meV per formula unit", "methods_and_checks": ["DFT, from structures that the learned potential PET-MAD proposed. Each semilocal functional has its own relaxations, and any other method is a single point on those of r²SCAN+rVV10. The nearest checks against measurements follow, for r²SCAN+rVV10. The tetragonal phase's energy over the monoclinic's at 0 K, against the heats of that change in hot HfO2 and ZrO2: 28% too high on 2 values (mark 30%); the change is 98% off. This missed our marks. Whether the dopants with which one lab found a high remanent polarisation (Y, La, Sr, Ba, Nd, Sm and Er) favour polar over monoclinic HfO2, at 6.25%, more than those with a low one (Al, Ga, In, Mg, Co and Ni): 42 of 42 pairs go the right way. This met our marks. The order within either group wasn't tested. Which way HfO2's phases move with more Y, Sr, Ba, Mg or Ce, against experiment: 5 of 6 go the right way. This met our marks. The wrong one is Mg's."], "members": [{"member": "n = 0 (Hf32O64)", "r²SCAN+rVV10": 81.3, "r²SCAN": 82.7, "PBEsol": 75.3, "LDA": 68.3, "HSE06": 77.2, "RPA@r²SCAN": 74.4}, {"member": "n = 8 (Hf24Zr8O64)", "r²SCAN+rVV10": 67.9, "r²SCAN": 69.9, "PBEsol": 63.1, "LDA": 54.1, "HSE06": 65.5}, {"member": "n = 16 (Hf16Zr16O64)", "r²SCAN+rVV10": 54.2, "r²SCAN": 56.7, "PBEsol": 50.6, "LDA": 39.4, "HSE06": 54.0}, {"member": "n = 24 (Zr24Hf8O64)", "r²SCAN+rVV10": 40.7, "r²SCAN": 43.8, "PBEsol": 38.4, "LDA": 24.9, "HSE06": 42.8}], "agreement": {"margin": 2.0, "all methods": {"on_each_member's_sign": {"agree": 4, "disagree": 0}, "on_each_pair's_order": {"agree": 6, "disagree": 0}}, "r²SCAN against r²SCAN+rVV10": {"on_each_member's_sign": {"agree": 4, "disagree": 0}, "on_each_pair's_order": {"agree": 6, "disagree": 0}, "mean_difference": 2.25, "mean_absolute_difference_as_percent_of_the_mean_size": 3.7, "mean_absolute_difference_in_changes_between_members_as_percent_of_their_mean_size": 4.1}, "PBEsol against r²SCAN+rVV10": {"on_each_member's_sign": {"agree": 4, "disagree": 0}, "on_each_pair's_order": {"agree": 6, "disagree": 0}, "mean_difference": -4.18, "mean_absolute_difference_as_percent_of_the_mean_size": 6.8, "mean_absolute_difference_in_changes_between_members_as_percent_of_their_mean_size": 9.1}, "LDA against r²SCAN+rVV10": {"on_each_member's_sign": {"agree": 4, "disagree": 0}, "on_each_pair's_order": {"agree": 6, "disagree": 0}, "mean_difference": -14.4, "mean_absolute_difference_as_percent_of_the_mean_size": 23.5, "mean_absolute_difference_in_changes_between_members_as_percent_of_their_mean_size": 6.9}, "HSE06 against r²SCAN+rVV10": {"on_each_member's_sign": {"agree": 4, "disagree": 0}, "on_each_pair's_order": {"agree": 6, "disagree": 0}, "mean_difference": -1.15, "mean_absolute_difference_as_percent_of_the_mean_size": 3.6, "mean_absolute_difference_in_changes_between_members_as_percent_of_their_mean_size": 15.4}}}, {"quantity": "the polar phase's gap, in eV", "methods_and_checks": ["DFT, from structures that the learned potential PET-MAD proposed. Each semilocal functional has its own relaxations, and any other method is a single point on those of r²SCAN+rVV10. The gap counts a defect's level. The nearest checks against measurements follow. The HSE06 gap, against a film of Hf0.5Zr0.5O2: 6% too high on 1 value (mark 10%). This met our marks."], "members": [{"member": "n = 0 (Hf32O64)", "r²SCAN+rVV10": 4.98, "r²SCAN": 4.98, "PBEsol": 4.38, "LDA": 4.37, "HSE06": 6.14, "G₀W₀@r²SCAN": 6.47}, {"member": "n = 8 (Hf24Zr8O64)", "r²SCAN+rVV10": 4.69, "r²SCAN": 4.68, "PBEsol": 4.14, "LDA": 4.16, "HSE06": 5.84}, {"member": "n = 16 (Hf16Zr16O64)", "r²SCAN+rVV10": 4.56, "r²SCAN": 4.55, "PBEsol": 4.02, "LDA": 4.05, "HSE06": 5.7}, {"member": "n = 24 (Zr24Hf8O64)", "r²SCAN+rVV10": 4.48, "r²SCAN": 4.48, "PBEsol": 3.94, "LDA": 3.97, "HSE06": 5.61}], "agreement": {"margin": 0.03, "all methods": {"on_each_member's_sign": {"agree": 4, "disagree": 0}, "on_each_pair's_order": {"agree": 6, "disagree": 0}}, "r²SCAN against r²SCAN+rVV10": {"on_each_member's_sign": {"agree": 4, "disagree": 0}, "on_each_pair's_order": {"agree": 6, "disagree": 0}, "mean_difference": -0.005, "mean_absolute_difference_as_percent_of_the_mean_size": 0.1, "mean_absolute_difference_in_changes_between_members_as_percent_of_their_mean_size": 2.5}, "PBEsol against r²SCAN+rVV10": {"on_each_member's_sign": {"agree": 4, "disagree": 0}, "on_each_pair's_order": {"agree": 6, "disagree": 0}, "mean_difference": -0.558, "mean_absolute_difference_as_percent_of_the_mean_size": 11.9, "mean_absolute_difference_in_changes_between_members_as_percent_of_their_mean_size": 11.7}, "LDA against r²SCAN+rVV10": {"on_each_member's_sign": {"agree": 4, "disagree": 0}, "on_each_pair's_order": {"agree": 6, "disagree": 0}, "mean_difference": -0.54, "mean_absolute_difference_as_percent_of_the_mean_size": 11.5, "mean_absolute_difference_in_changes_between_members_as_percent_of_their_mean_size": 19.6}, "HSE06 against r²SCAN+rVV10": {"on_each_member's_sign": {"agree": 4, "disagree": 0}, "on_each_pair's_order": {"agree": 6, "disagree": 0}, "mean_difference": 1.14, "mean_absolute_difference_as_percent_of_the_mean_size": 24.5, "mean_absolute_difference_in_changes_between_members_as_percent_of_their_mean_size": 6.1}}}, {"quantity": "the barrier to uniform reversal by the tetragonal structure, in meV per formula unit", "methods_and_checks": ["DFT, from structures that the learned potential PET-MAD proposed. Each semilocal functional has its own relaxations, and any other method is a single point on those of r²SCAN+rVV10. A barrier is its top over the starting state, so it leaves out the larger climb from any lower structure on the way. Barriers have no measured values. The nearest checks against measurements follow, for r²SCAN+rVV10. The steepest slope of a uniform reversal's energy against its polarisation, on the route where it's least, against the coercive fields along c of (111) HfO2 films with Ce, Y or Zr: 7.7 times as large on 5 values (mark 50%). This missed our marks. Films switch by nuclei and moving walls."], "members": [{"member": "n = 0 (Hf32O64)", "r²SCAN+rVV10": 85.6, "r²SCAN": 84.6, "PBEsol": 79.8, "LDA": 78.9, "HSE06": 80.2, "RPA@r²SCAN": 83.9}, {"member": "n = 8 (Hf24Zr8O64)", "r²SCAN+rVV10": 73.5, "r²SCAN": 72.5, "PBEsol": 68.9, "HSE06": 69.2}, {"member": "n = 16 (Hf16Zr16O64)", "r²SCAN+rVV10": 61.6, "r²SCAN": 60.4, "PBEsol": 58.4, "LDA": 56.2, "HSE06": 58.7}, {"member": "n = 24 (Zr24Hf8O64)", "r²SCAN+rVV10": 51.5, "r²SCAN": 50.1, "PBEsol": 49.6, "LDA": 47.2, "HSE06": 49.4}]}, {"quantity": "the barrier to uniform reversal across the cation planes, in meV per formula unit", "methods_and_checks": ["DFT, from structures that the learned potential PET-MAD proposed. Each semilocal functional has its own relaxations, and any other method is a single point on those of r²SCAN+rVV10. A barrier is its top over the starting state, so it leaves out the larger climb from any lower structure on the way. Barriers have no measured values. The nearest checks against measurements follow, for r²SCAN+rVV10. The steepest slope of a uniform reversal's energy against its polarisation, on the route where it's least, against the coercive fields along c of (111) HfO2 films with Ce, Y or Zr: 7.7 times as large on 5 values (mark 50%). This missed our marks. Films switch by nuclei and moving walls."], "members": [{"member": "n = 0 (Hf32O64)", "r²SCAN+rVV10": 167.7, "r²SCAN": 182.0, "PBEsol": 170.5, "LDA": 166.2, "HSE06": 200.1, "RPA@r²SCAN": 180.2}, {"member": "n = 8 (Hf24Zr8O64)", "r²SCAN+rVV10": 157.7, "r²SCAN": 171.6, "PBEsol": 161.3, "LDA": 157.1, "HSE06": 190.8}, {"member": "n = 16 (Hf16Zr16O64)", "r²SCAN+rVV10": 148.1, "r²SCAN": 161.7, "PBEsol": 152.4, "LDA": 148.2, "HSE06": 181.8}, {"member": "n = 24 (Zr24Hf8O64)", "r²SCAN+rVV10": 138.4, "r²SCAN": 151.8, "PBEsol": 143.5, "LDA": 139.4, "HSE06": 172.6}], "agreement": {"margin": 2.0, "all methods": {"on_each_member's_sign": {"agree": 4, "disagree": 0}, "on_each_pair's_order": {"agree": 6, "disagree": 0}}, "r²SCAN against r²SCAN+rVV10": {"on_each_member's_sign": {"agree": 4, "disagree": 0}, "on_each_pair's_order": {"agree": 6, "disagree": 0}, "mean_difference": 13.8, "mean_absolute_difference_as_percent_of_the_mean_size": 9.0, "mean_absolute_difference_in_changes_between_members_as_percent_of_their_mean_size": 3.1}, "PBEsol against r²SCAN+rVV10": {"on_each_member's_sign": {"agree": 4, "disagree": 0}, "on_each_pair's_order": {"agree": 6, "disagree": 0}, "mean_difference": 3.95, "mean_absolute_difference_as_percent_of_the_mean_size": 2.6, "mean_absolute_difference_in_changes_between_members_as_percent_of_their_mean_size": 7.8}, "LDA against r²SCAN+rVV10": {"on_each_member's_sign": {"agree": 4, "disagree": 0}, "on_each_pair's_order": {"agree": 6, "disagree": 0}, "mean_difference": -0.25, "mean_absolute_difference_as_percent_of_the_mean_size": 0.5, "mean_absolute_difference_in_changes_between_members_as_percent_of_their_mean_size": 8.4}, "HSE06 against r²SCAN+rVV10": {"on_each_member's_sign": {"agree": 4, "disagree": 0}, "on_each_pair's_order": {"agree": 6, "disagree": 0}, "mean_difference": 33.4, "mean_absolute_difference_as_percent_of_the_mean_size": 21.8, "mean_absolute_difference_in_changes_between_members_as_percent_of_their_mean_size": 6.2}}}, {"quantity": "the barrier on the lowest free path found, in meV per formula unit", "methods_and_checks": ["DFT, from structures that the learned potential PET-MAD proposed. Each semilocal functional has its own relaxations, and any other method is a single point on those of r²SCAN+rVV10. A barrier is its top over the starting state, so it leaves out the larger climb from any lower structure on the way. On a free path the rows of atoms needn't reverse in step, so its barrier depends on the cell's size. The main method is r²SCAN+rVV10. The other methods have only the saddle that is highest in the main one. Barriers have no measured values. The nearest checks against measurements follow, for r²SCAN+rVV10. The steepest slope of a uniform reversal's energy against its polarisation, on the route where it's least, against the coercive fields along c of (111) HfO2 films with Ce, Y or Zr: 7.7 times as large on 5 values (mark 50%). This missed our marks. Films switch by nuclei and moving walls."], "members": [{"member": "n = 0 (Hf32O64)", "r²SCAN+rVV10": 60.9, "r²SCAN": 65.4, "PBEsol": 60.0, "LDA": 59.7}, {"member": "n = 8 (Hf24Zr8O64)", "r²SCAN+rVV10": 57.0, "r²SCAN": 61.8, "PBEsol": 56.8, "LDA": 56.1}, {"member": "n = 16 (Hf16Zr16O64)", "r²SCAN+rVV10": 55.2, "r²SCAN": 60.4, "PBEsol": 55.2, "LDA": 53.9}, {"member": "n = 24 (Zr24Hf8O64)", "r²SCAN+rVV10": 50.5, "r²SCAN": 49.2, "PBEsol": 48.6, "LDA": 46.1, "HSE06": 48.3}]}, {"quantity": "the polarisation that reverses by the tetragonal structure, in μC/cm²", "methods_and_checks": ["DFT, from structures that the learned potential PET-MAD proposed. Each semilocal functional has its own relaxations, and any other method is a single point on those of r²SCAN+rVV10. The nearest checks against measurements follow, for r²SCAN+rVV10. The polarisation by the tetragonal route, against spontaneous ones inferred from Y-doped HfO2 films: 12% off on 3 values (mark 20%). This met our marks. That polarisation, against √3 times the remanent one of (111) HfO2 films with Ce, Y or Zr: 2.1 times as large on 5 values (mark 20%); the changes are 46% off; 2 of 2 go the right way. This missed our marks. A remanent value counts only the part of a film that is polar and switches."], "members": [{"member": "n = 0 (Hf32O64)", "r²SCAN+rVV10": 53.9, "r²SCAN": 52.2, "PBEsol": 54.4, "LDA": 56.9}, {"member": "n = 8 (Hf24Zr8O64)", "r²SCAN+rVV10": 53.9, "r²SCAN": 52.2, "PBEsol": 54.5, "LDA": 56.8}, {"member": "n = 16 (Hf16Zr16O64)", "r²SCAN+rVV10": 53.9, "r²SCAN": 52.1, "PBEsol": 54.6, "LDA": 56.8}, {"member": "n = 24 (Zr24Hf8O64)", "r²SCAN+rVV10": 53.8, "r²SCAN": 52.0, "PBEsol": 54.5, "LDA": 56.6}], "agreement": {"margin": 0.3, "all methods": {"on_each_member's_sign": {"agree": 4, "disagree": 0}, "on_each_pair's_order": {"agree": 0, "disagree": 0, "too_close_to_tell": 6}}, "r²SCAN against r²SCAN+rVV10": {"on_each_member's_sign": {"agree": 4, "disagree": 0}, "on_each_pair's_order": {"agree": 0, "disagree": 0, "too_close_to_tell": 6}, "mean_difference": -1.75, "mean_absolute_difference_as_percent_of_the_mean_size": 3.2, "mean_absolute_difference_in_changes_between_members_as_percent_of_their_mean_size": null}, "PBEsol against r²SCAN+rVV10": {"on_each_member's_sign": {"agree": 4, "disagree": 0}, "on_each_pair's_order": {"agree": 0, "disagree": 0, "too_close_to_tell": 6}, "mean_difference": 0.625, "mean_absolute_difference_as_percent_of_the_mean_size": 1.2, "mean_absolute_difference_in_changes_between_members_as_percent_of_their_mean_size": null}, "LDA against r²SCAN+rVV10": {"on_each_member's_sign": {"agree": 4, "disagree": 0}, "on_each_pair's_order": {"agree": 0, "disagree": 0, "too_close_to_tell": 6}, "mean_difference": 2.9, "mean_absolute_difference_as_percent_of_the_mean_size": 5.4, "mean_absolute_difference_in_changes_between_members_as_percent_of_their_mean_size": null}}}, {"quantity": "the polarisation that reverses across the cation planes, in μC/cm²", "methods_and_checks": ["DFT, from structures that the learned potential PET-MAD proposed. Each semilocal functional has its own relaxations, and any other method is a single point on those of r²SCAN+rVV10. The nearest checks against measurements follow, for r²SCAN+rVV10. The polarisation by the tetragonal route, against spontaneous ones inferred from Y-doped HfO2 films: 12% off on 3 values (mark 20%). This met our marks. That polarisation, against √3 times the remanent one of (111) HfO2 films with Ce, Y or Zr: 2.1 times as large on 5 values (mark 20%); the changes are 46% off; 2 of 2 go the right way. This missed our marks. A remanent value counts only the part of a film that is polar and switches."], "members": [{"member": "n = 0 (Hf32O64)", "r²SCAN+rVV10": 68.2, "r²SCAN": 69.3, "PBEsol": 67.7, "LDA": 67.4}, {"member": "n = 8 (Hf24Zr8O64)", "r²SCAN+rVV10": 67.7, "r²SCAN": 68.8, "LDA": 66.9}, {"member": "n = 16 (Hf16Zr16O64)", "r²SCAN+rVV10": 67.2, "r²SCAN": 68.3, "PBEsol": 66.8, "LDA": 66.6}, {"member": "n = 24 (Zr24Hf8O64)", "r²SCAN+rVV10": 66.8, "r²SCAN": 68.0, "PBEsol": 66.5, "LDA": 66.3}]}]}